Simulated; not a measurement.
{"material": "amorphous Si₇₈N₂₂ at 2.593 g/cm³", "family": "covalent amorphous films", "design": {"base": "Si", "second": "N", "second_percent": 22, "third": null, "third_percent": 0, "fourth": null, "fourth_percent": 0, "packing": 103}, "nominal_atomic_percent": {"N": 22.0, "Si": 78.0}, "method": "One cell of this glass, which learned potentials quenched from the melt and DFT then relaxed. One cell's values scatter about the glass's. Springs hindered gas molecules from forming while it was hot, and where there is Si they also hinder any O from bonding to C or H. The density is an input. So fast a quench leaves far more dangling bonds than a real film has, and the composition may really crystallise or unmix. VASP then calculated the cells in r²SCAN+rVV10 at one k-point, without spin. A cell counts as relaxed if no force is over 0.15 eV/Å. A learned potential proposes how the ions follow a strain or a field, and directions in which it slides are pinned. That can leave one cell's modulus a fifth too high. The moduli are Voigt's averages, an upper bound. Neighbours are counted within 0.4 Å of the sum of their covalent radii but not across four-membered rings, and their means are over the atoms other than hydrogen. The mean bond length averages each kind of bond's median, and leaves out bonds to hydrogen. The formation energy is from the elements' crystals and molecules, whose runs had their own cutoff and k-meshes, with no correction. The electrons' responses are plain r²SCAN's. The spectrum is of independent electrons on a finer mesh, with the empty bands raised by HSE06's shift. The index is at 633 nm, from ε∞ in a finite field, with that spectrum's dispersion. A defect's absorption can pull a cell's index below √ε∞.", "check_against_measurements": {"summary": "Against measurements on deposited films, at their measured densities, this method's mean error, and its root-mean-square error in a change, were: Young's modulus 15% high and 31% (9 cases, and 4 with no value); index 31% high and 76% (10 cases, and 7 with no value); dielectric constant κ 4% low and 23% (13 cases, and 1 with no value). Over amorphous materials of all sorts, they were 1% high and 2% for 50 bond lengths, and 1% high and 13% for 53 coordination numbers. The index did no better than predicting no change. No formation energy or thermal conductivity was compared.", "properties": {"Young's modulus": {"bar": "missed, with an error in a change of 31%, against a bar of 22% and 143% for predicting no change", "least_change_taken_as_resolved": "37%"}, "dielectric constant κ": {"bar": "missed, with an error in a change of 23%, against a bar of 15% and 40% for predicting no change", "least_change_taken_as_resolved": "27%"}, "mean bond length": {"bar": "missed, with an error in a change of 2.7% among films, against a bar of 2% and 22% for predicting no change", "least_change_taken_as_resolved": "4%"}, "mean coordination number": {"bar": "missed, with an error in a change of 13% (15% among films), against a bar of 10% and 69% for predicting no change", "least_change_taken_as_resolved": "17%"}}, "failed": {"refractive index": "an error in a change of 76%, against a bar of 3.5% and 18% for predicting no change"}}, "atoms_in_the_cell": {"N": 22, "Si": 78}, "density_g_per_cm3": 2.593, "youngs_modulus_gpa": 152.033, "mean_coordination": 3.8, "mean_bond_length_angstrom": 2.142, "formation_energy_ev_per_atom": -0.188, "pressure_gpa": 2.02, "bulk_modulus_gpa": 101.251, "shear_modulus_gpa": 60.826, "hse06_gap_between_levels_at_gamma_ev": 0.629, "failures": ["It gave no response to a field. Its gap in r²SCAN is under 0.25 eV, which is too narrow for a finite field."], "structure_from_the_learned_potential": {"cubic_cell_side_angstrom": 11.697, "positions_angstrom": {"N": [[8.782, 6.358, 0.962], [7.557, 8.835, 0.265], [8.748, 6.798, 9.943], [2.217, 2.562, 1.895], [3.389, 0.028, 1.001], [6.354, 7.686, 2.392], [5.834, 0.9, 11.464], [6.409, 8.362, 9.33], [8.085, 4.235, 10.947], [7.394, 2.715, 1.301], [4.903, 2.027, 2.096], [8.647, 1.344, 10.947], [3.456, 0.595, 10.016], [6.355, 5.416, 9.105], [2.943, 0.595, 3.65], [7.406, 10.69, 10.197], [5.285, 3.699, 11.308], [10.692, 4.982, 10.656], [4.855, 9.935, 11.058], [10.243, 2.98, 0.755], [6.897, 1.168, 8.796], [6.192, 6.336, 11.65]], "Si": [[2.946, 5.031, 5.189], [6.473, 4.832, 10.751], [4.719, 9.749, 4.646], [3.681, 4.487, 11.11], [9.919, 10.171, 5.59], [1.3, 8.292, 4.385], [7.317, 6.907, 8.976], [10.581, 9.474, 1.949], [9.228, 3.326, 7.593], [3.785, 0.07, 8.381], [11.497, 4.104, 0.24], [2.613, 4.619, 8.992], [0.929, 2.712, 3.072], [9.564, 1.96, 3.931], [3.627, 8.727, 10.507], [8.547, 11.686, 4.495], [5.674, 6.63, 6.105], [8.356, 1.254, 7.834], [9.121, 5.596, 11.086], [9.859, 6.087, 2.303], [1.963, 3.146, 0.282], [6.029, 0.009, 7.776], [1.257, 0.564, 4.129], [6.475, 9.392, 10.72], [5.913, 1.26, 3.349], [11.511, 8.0, 0.323], [5.778, 4.785, 7.553], [7.587, 2.808, 3.037], [9.968, 8.072, 10.116], [1.749, 6.683, 8.316], [7.675, 7.638, 6.788], [7.231, 3.467, 6.313], [6.735, 8.96, 3.562], [10.824, 4.357, 9.004], [0.575, 10.304, 5.33], [0.36, 5.916, 1.639], [2.244, 10.467, 1.444], [1.01, 9.755, 7.557], [4.314, 8.494, 6.538], [10.674, 2.855, 5.828], [6.32, 9.257, 7.774], [3.704, 3.808, 7.104], [3.355, 1.318, 2.141], [8.559, 10.131, 1.024], [7.155, 0.66, 10.398], [9.636, 11.039, 7.72], [7.252, 11.06, 2.685], [0.347, 11.51, 10.615], [8.912, 5.905, 4.36], [4.415, 6.672, 0.056], [0.827, 1.752, 6.85], [5.797, 2.388, 0.683], [10.811, 1.855, 1.997], [4.258, 0.419, 4.797], [2.394, 7.1, 6.121], [1.026, 4.921, 3.761], [6.971, 4.608, 4.281], [7.265, 7.271, 0.956], [3.15, 8.946, 3.065], [11.448, 7.972, 8.334], [7.012, 1.076, 5.921], [8.699, 8.256, 4.84], [4.629, 7.226, 2.357], [11.418, 5.918, 7.37], [1.001, 2.944, 8.874], [8.64, 2.83, 0.122], [9.042, 10.192, 9.739], [4.406, 11.61, 11.32], [0.172, 11.425, 2.152], [10.79, 7.891, 3.584], [3.208, 1.526, 6.677], [4.886, 5.648, 4.087], [1.972, 1.445, 10.44], [10.944, 5.106, 5.262], [0.056, 0.011, 8.273], [3.185, 9.5, 8.288], [9.777, 0.002, 11.31], [1.483, 9.425, 11.242]]}}, "structure_relaxed_by_dft": {"cubic_cell_side_angstrom": 11.697, "positions_angstrom": {"N": [[8.802, 6.347, 0.958], [7.552, 8.836, 0.282], [8.764, 6.796, 9.933], [2.23, 2.574, 1.916], [3.374, 0.042, 1.001], [6.422, 7.669, 2.446], [5.82, 0.897, 11.451], [6.406, 8.362, 9.341], [8.094, 4.235, 10.934], [7.406, 2.699, 1.271], [4.922, 2.018, 2.102], [8.652, 1.315, 10.931], [3.414, 0.559, 10.014], [6.359, 5.423, 9.1], [2.94, 0.598, 3.654], [7.412, 10.676, 10.176], [5.289, 3.711, 11.319], [10.702, 4.968, 10.649], [4.848, 9.951, 11.035], [10.265, 2.946, 0.719], [6.854, 1.173, 8.795], [6.211, 6.346, 11.657]], "Si": [[2.954, 5.034, 5.183], [6.477, 4.842, 10.751], [4.8, 9.771, 4.635], [3.693, 4.517, 11.125], [9.889, 10.263, 5.61], [1.355, 8.343, 4.341], [7.333, 6.914, 8.954], [10.555, 9.349, 2.023], [9.212, 3.33, 7.588], [3.752, 0.035, 8.388], [11.514, 4.093, 0.229], [2.634, 4.617, 8.981], [0.918, 2.686, 3.071], [9.562, 2.003, 3.926], [3.615, 8.75, 10.503], [8.547, 0.049, 4.493], [5.66, 6.654, 6.096], [8.313, 1.269, 7.808], [9.136, 5.596, 11.084], [9.811, 5.935, 2.324], [2.002, 3.15, 0.295], [5.991, 0.042, 7.75], [1.234, 0.551, 4.11], [6.473, 9.392, 10.733], [5.937, 1.203, 3.333], [11.496, 7.993, 0.33], [5.772, 4.806, 7.546], [7.585, 2.789, 3.003], [9.974, 8.072, 10.114], [1.724, 6.631, 8.232], [7.657, 7.642, 6.761], [7.217, 3.501, 6.306], [6.847, 8.929, 3.65], [10.81, 4.368, 8.984], [0.552, 10.328, 5.314], [0.318, 5.89, 1.659], [2.225, 10.482, 1.458], [0.994, 9.794, 7.542], [4.327, 8.537, 6.505], [10.677, 2.924, 5.804], [6.375, 9.286, 7.797], [3.716, 3.782, 7.092], [3.366, 1.329, 2.15], [8.569, 10.113, 1.055], [7.145, 0.645, 10.385], [9.63, 11.104, 7.725], [7.262, 11.022, 2.719], [0.321, 11.522, 10.606], [8.801, 5.916, 4.325], [4.445, 6.695, 0.069], [0.813, 1.818, 6.884], [5.797, 2.381, 0.672], [10.808, 1.825, 1.985], [4.254, 0.406, 4.796], [2.43, 7.129, 6.088], [1.0, 4.89, 3.797], [6.923, 4.555, 4.237], [7.291, 7.269, 0.979], [3.21, 8.993, 3.055], [11.491, 7.984, 8.369], [6.981, 1.12, 5.894], [8.838, 8.269, 4.908], [4.683, 7.251, 2.382], [11.342, 5.958, 7.349], [1.004, 2.969, 8.918], [8.654, 2.817, 0.088], [9.053, 10.171, 9.707], [4.39, 11.614, 11.316], [0.116, 11.348, 2.21], [10.858, 7.718, 3.694], [3.19, 1.502, 6.688], [4.883, 5.66, 4.094], [1.959, 1.446, 10.474], [10.875, 5.212, 5.225], [0.058, 0.048, 8.278], [3.154, 9.471, 8.261], [9.766, 11.649, 11.309], [1.455, 9.433, 11.248]]}}, "run_times": ["melt and quenches on learned NEPs in LAMMPS, and an anneal on PET-MAD-S 1.6, 6 runs (100 atoms): 2,181 to 4,981 s each on 4 vCPUs (AMD EPYC, Intel Xeon).", "r²SCAN+rVV10 relaxation in VASP, 6 runs (100 atoms): 415 to 1,345 s each on 16 vCPUs (AMD EPYC).", "r²SCAN response to a field in VASP, 3 runs (100 atoms): 1,491 to 3,110 s each on 16 vCPUs (AMD EPYC).", "r²SCAN+rVV10 force constants in VASP, 3 runs (100 atoms): 507 to 954 s each on 16 vCPUs (AMD EPYC, Intel Xeon).", "r²SCAN+rVV10 elastic constants in VASP, 6 runs (100 atoms): 1,034 to 1,824 s each on 16 vCPUs (AMD EPYC).", "HSE06 levels in VASP, 4 runs (100 atoms): 89 to 177 s each on 16 vCPUs (AMD EPYC).", "r²SCAN optical spectrum in VASP, 4 runs (100 atoms): 554 to 641 s each on 16 vCPUs (AMD EPYC).", "r²SCAN response to a field in VASP, with no result: 83 s on 16 vCPUs (AMD EPYC)."]}